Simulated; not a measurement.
{"formula": "Ge(TeO3)2", "space_group": "P2_1/c", "property": "point defect", "of": {"defect": "Te vacancy"}, "method": {"name": "HSE06 supercell at one k-point, with the atoms held where r²SCAN left them after a search in PBEsol, and corrected for its size", "program": "VASP 6.6.1, with our DFT code for the band gap and the permittivities, and pydefect 0.10.1 for the correction", "known_error": "This sort of defect wasn't checked systematically, but donors' levels deeper than 0.1 eV were 0.3 eV from measured ones on average, and anion vacancies' 0.5 eV; it binds localised holes less deeply than our study in r²SCAN, by up to 2 eV in the widest gaps."}, "notes": ["Charges from +2 to −4 were calculated, in a supercell of 72 atoms whose images lie 10.5 Å apart. There, at one mean-value k-point, away from Γ, VASP relaxed 50 defect structures with PBEsol, and then, with r²SCAN, the best at each charge that the defect held. A relaxation stops, often at its first step in the second functional, once it is predicted to gain under 4 meV more in the first or 8 meV in the second, and that gain is counted. One that runs out of steps may have up to 50 meV left. The size correction (after Kumagai and Oba) uses a static permittivity of 7.6 to 9.2 by axis.", "Only the nearest neighbours are listed, so longer bonds may be left out.", "The remaining notes are on the crystal's structure and ground state.", "The gap in r²SCAN is typically 20 to 30% too narrow, by our tests."], "caution": "Some of these results are doubtful; see the notes after them.", "values": {"host_band_gap_eV": 5.38, "stable_charges": null, "transition_levels": [{"charges": "+1/0", "above_valence_band_eV": 2.08, "below_conduction_band_eV": 3.3}, {"charges": "0/-1", "above_valence_band_eV": 2.4, "below_conduction_band_eV": 2.98}, {"charges": "-1/-4", "above_valence_band_eV": null, "below_conduction_band_eV": null}]}, "structure": {"cell": {"a": 5.249, "b": 7.129, "c": 8.955, "beta": 124.51}, "sites": [["Ge", "2a", 0, 0, 0], ["Te", "4e", 0.3, 0.1565, 0.7804], ["O", "4e", 0.1867, 0.0877, 0.2383], ["O", "4e", 0.2742, 0.7076, 0.588], ["O", "4e", 0.2882, 0.1477, 0.9887]], "relaxed_in": "r²SCAN", "starting_structure": "a measured one from the Crystallography Open Database"}, "ground_state": {"method": "r²SCAN", "program": "our DFT code", "energy_above_hull_meV_per_atom": 0, "magnetic_order": "none"}, "notes_on_the_results": {"notes": ["VASP then ran HSE06 on six of the defect's structures and on the perfect cell, with the atoms held. Those are the states that were stable in r²SCAN or might become so. The valence-band top is the perfect cell's highest level, moved by r²SCAN's step from its k-point to the true top, and the gap of 5.4 eV is HSE06's by our DFT code. These values leave out spin–orbit coupling, which narrows the ground state's gap by 0.09 eV.", "The study in r²SCAN has these doubts. The closed shell at a charge of −2 came out unstable beside a stable open one, from whose structure it wasn't started. So a lower form or spin of it may have been missed, and its energy and levels aren't settled. By this method a hole also traps itself in the perfect crystal, by 0.50 eV, so no more than the rest of its depth binds it to the defect. The hybrid ran only on its structures, so a level beside a charge of −2 isn't settled here either.", "A hybrid can put a charge's structures and spins in another order than r²SCAN does, and tends to favour bonds between anions. So any other one that r²SCAN had relaxed was to be repeated too, if by r²SCAN's differences of energy it would come within 0.2 eV of being stable in HSE06, within 0.5 eV at a charge that HSE06 hadn't yet run, or within 0.8 eV where it has more such bonds than r²SCAN's choice. That added two runs, at a charge of +2 and 0. For the charge of 0, a state with one more such bond and no unpaired electron lies 0.04 eV below the first one that HSE06 ran, and takes its place. r²SCAN had put it about as low as its own choice. One further state at a charge of +2 was left out, since r²SCAN holds its carriers only loosely. It may be stable all the same.", "As the Fermi level rises through the gap, the defect's charge seems to go from +1 to 0, then −1, then −4. (+1/0) lies 2.08 eV above the valence-band top and 3.30 eV below the conduction-band bottom. (0/−1) lies 2.40 eV above the valence-band top and 2.98 eV below the conduction-band bottom. (−1/−4) isn't settled, and came out 3.41 eV above the valence-band top and 1.97 eV below the conduction-band bottom. It takes more than one electron at once (negative U), and there the charge −2 lies 0.47 eV higher and −3 lies 0.22 eV higher.", "Counting from the valence-band top, the study from r²SCAN's energies, in the same gap, has (+1/0) at 2.09 eV; (0/−1) at 2.33 eV; (−1/−3) unsettled at 3.19 eV; (−3/−4) at 3.50 eV. That study's energy at a charge of −3 isn't plain r²SCAN's, whose self-interaction tends to spread a carrier. The trapped hole's energy is taken from its orbital, as calculated in the same structure without that carrier. Not all of that study's levels are settled.", "At a charge of −4, its 3 nearest O (at first 1.89 Å away) move about 0.7 Å outwards. At a charge of −1, with one unpaired electron and 97% of the atoms' spin on two O, one O atom nearby moves 1.6 Å, and then has 1 O at 1.32 Å. At a charge of 0, one O atom nearby moves 2.1 Å, into the empty site, and then has 2 O at 1.41 to 1.50 Å. At a charge of +1, with one unpaired electron and 97% of the atoms' spin on three O, one O atom nearby moves 2.5 Å, into the empty site, and then has 2 O at 1.34 to 1.39 Å.", "At a charge of −3, HSE06 leaves a force of 2.0 eV/Å, net of any in the perfect cell, on an atom of a localised state that misses being stable by 0.22 eV, so that state might gain up to some tenths of an eV by relaxing. With self-interaction taken out, the study in r²SCAN traps a hole 3.50 eV from the valence-band top, at a charge of −3. Methods can differ by half an eV or more on such a carrier, even on one structure.", "At a charge of −2 at least one starting structure didn't settle, or rearranged the whole cell, and is left out. At a charge of −2 or above, the vacancy's holes can bond the anions around it in many ways. So further starting structures brought those anions together, or moved one towards the empty site. The most promising new structures, if any, were also relaxed in r²SCAN, and count where it finds them clearly lower. A still lower one isn't ruled out.", "HSE06 often makes so wide a gap too narrow, by a few tenths of an eV or, in the widest, by over 2 eV, so levels may lie further from one edge or both than is given, and one just inside the true gap may be missed."]}, "run_times": {"this_property": ["Our DFT code, r²SCAN single point (18 atoms, 36 k-points): 9 s on 4 vCPUs (AMD EPYC).", "Our DFT code, HSE06 single point with band energies (18 atoms, 24 k-points, bands at 4 k-points): 73 s on 16 vCPUs (AMD EPYC).", "Our DFT code, r²SCAN single point with band energies (18 atoms, 64 k-points, bands at 4 k-points): 19 s on 4 vCPUs (AMD EPYC).", "Our DFT code, r²SCAN DFPT Γ-point phonons, permittivity and Born charges with their ground state (18 atoms, 36 k-points, further k-points of its own for the field's response): 38 s on 16 vCPUs (AMD EPYC).", "pydefect, finite-size charge corrections, 58 runs: 2 to 4 s each on 4 vCPUs, summing to 2.2 min.", "Its runs, timed or not, include those on the perfect crystal, and the semilocal search for the defect's structures."]}}